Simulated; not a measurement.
{"formula": "Sc2VTe4", "space_group": "Cm", "property": "orbital make-up of the electronic states", "method": {"name": "r²SCAN+rVV10, with Löwdin's projections of the states", "program": "our DFT code", "known_error": "In our tests on 61 crystals, our DFT code and VASP agreed within 0.05 eV on a centre and 1 point on a share nine times in ten, but another choice of orbitals often changes a share by 10 to 60% of itself, and typically moves a centre by 0.1 eV, or by 0.3 for an early metal's d and 0.7 for a metal's p."}, "notes": ["Our DFT code projects the states on free atoms' orbitals, made orthogonal by Löwdin's method, and our own script averages over energy, so counts and shares are approximate.", "A shell's centre is the mean energy of the middle 80% of its filled states, over all its element's atoms, and its marks are the means around their 10% and 90% points. Its count includes its share of the bonds, so a formally empty shell has one too.", "Energies are from the valence-band top, and states are counted down to −17 eV. A shell may have gaps between its marks, so its centre is a mean and needn't be a level. Weight in a distant band can pull a mark far out, and the centre too.", "The shares of the highest filled and the lowest empty state are means over any states that are degenerate with them. Those within 0.3 eV can differ, since a flatter band nearby can outweigh that state.", "The rest of the states lies in shells that aren't named, such as most elements' outer s, or in no orbital, as between the atoms. Most metals' empty p shells aren't projected on, so their neighbours' counts and shares take in part of that weight.", "The d shell of Sc is wide enough to take in part of the neighbours' states, so its weight in the filled states can be too high.", "These states are calculated without spin–orbit coupling, which would split Te 5p.", "The remaining notes are on the crystal's structure and ground state.", "Without a U, the gap in r²SCAN+rVV10 of a compound with moments on an open d shell can be several times too narrow.", "With spin–orbit coupling a gap in r²SCAN+rVV10 is usually too narrow, so it needn't be nearer the real one than the gap without.", "r²SCAN+rVV10 can choose the wrong magnetic order, or give one to a crystal that really has none."], "values": {"filled_shells": {"Sc 3d": {"electrons_per_atom": 1.7, "centre_eV": -2.51, "lower_mark_eV": null, "upper_mark_eV": -0.8}, "V 3d": {"electrons_per_atom": 3.8, "centre_eV": -1.05, "lower_mark_eV": -3.2, "upper_mark_eV": -0.2}, "Te 5s": {"electrons_per_atom": 1.8, "centre_eV": -11.1, "lower_mark_eV": -11.8, "upper_mark_eV": -9.7}, "Te 5p": {"electrons_per_atom": 4.6, "centre_eV": -2.72, "lower_mark_eV": -4.4, "upper_mark_eV": -1.2}}, "shares_within_0.3_eV_of_the_valence_band_top_percent": {"V 3d": 59, "Te 5p": 29, "Sc 3d": 10, "the rest": 2}, "shares_within_0.3_eV_of_the_conduction_band_bottom_percent": {"Sc 3d": 77, "Te 5p": 8, "V 3d": 8, "Te 5s": 1, "the rest": 6}, "shares_of_the_highest_filled_state_percent": {"Te 5p": 90, "Sc 3d": 5, "V 3d": 2, "Te 5s": 1, "the rest": 1}, "shares_of_the_lowest_empty_state_percent": {"Sc 3d": 85, "V 3d": 5, "Te 5p": 4, "Te 5s": 1, "the rest": 5}}, "structure": {"cell": {"a": 14.959, "b": 4.059, "c": 7.108, "beta": 117.18}, "sites": [["Sc", "2a", 0, 0, 0], ["Sc", "2a", 0.2602, 0, 0.2872], ["V", "2a", 0.5125, 0, 0.5727], ["Te", "2a", 0.139, 0, 0.8323], ["Te", "2a", 0.3717, 0, 0.7386], ["Te", "2a", 0.6246, 0, 0.3267], ["Te", "2a", 0.8949, 0, 0.2702]], "relaxed_in": "r²SCAN+rVV10", "starting_structure": "a calculated one, made by putting other elements into a structure from the Materials Project or the Crystallography Open Database and relaxing it with the learned potential PET-OMat"}, "ground_state": {"method": "r²SCAN+rVV10", "program": "our DFT code", "energy_above_hull_meV_per_atom": 11, "magnetic_order": "antiferromagnetic"}, "notes_on_the_results": {"notes": ["Part of Sc 3d lies far down, among the s bands, which pull its lower mark down to −7.2 eV, so that isn't given as a value."]}, "run_times": {"this_property": ["Our DFT code, r²SCAN+rVV10 single point with density of states (14 atoms, 100 k-points, 567-point k-mesh for the density of states, spin-polarised): 3.1 min on 16 vCPUs (AMD EPYC)."]}}